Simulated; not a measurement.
{"fragment": "H", "formula": "H", "covered_by": "Si*, 14 in the cell, or 13.4 a nm²", "face": "δ-Ni₂Si(100)", "about": "Part of a network of reactions for the thermal atomic layer deposition of Ni2Si on itself. The slab was cut from the crystal at rev-vdW-DF2's lattice (a = 5.016, b = 3.715, c = 7.040 Å), and is 6.9 Å thick, with its lowest 44% of atoms held and Ni outermost. In rev-vdW-DF2 it had the lowest surface energy, by only 1 to 3%, of 57 endings of 9 low-index faces that aren't polar, each in its smallest cell, at chemical potentials midway between those of the film's equilibria with its two neighbouring solids. In rev-vdW-DF2's tests of this slab with Cl, CO and an adatom, a finer k-mesh than the energies' moved an energy of adsorption by up to 0.007 eV (0.5%), a wider cell (where the site was the same) by 0.009 eV (0.7%), and more held layers by 0.07 eV (5.0%), where the percentages are of those energies' mean size. The film is taken to be this form of the crystal, though it may grow in another, or be amorphous.", "method": "Plane-wave PAW DFT in our DFT code. rev-vdW-DF2 made the structures and vibrations, from starts that learned potentials proposed, and r²SCAN+rVV10, optB88-vdW and RPBE are single points on those structures. optB88-vdW is close kin to rev-vdW-DF2, so their agreement shows little. RPBE has no dispersion, so it binds large fragments too weakly, to the slab and to each other. A star marks what is adsorbed. Energies are electronic, with no zero-point energy unless they say so. PET-MAD ran with D3 dispersion. The slab is Ni48Si24, with its lowest 32 atoms held, in a cell of 1.05 nm² by 22.5 Å, with a dipole correction. Its k-mesh is 2×2 shifted for structures and 3×3 for energies, which are extrapolated from a Gaussian smearing of 0.2 eV. Each energy had a search for lower electronic states. rev-vdW-DF2's also tested for a magnet, and the other methods have spin only where it found one. In a bond or a structure the slab's atoms are marked (s) and the layer's (l), and z is from the slab's highest atom under the layer alone. Atoms count as bonded within 1.22 times the sum of their covalent radii plus 0.1 Å, and hollows of different stacking aren't told apart. Wavenumbers are with the slab held still, so by the reduced mass the stretch of a bond to one of its atoms is too low, by up to about half where that atom is much the lighter. The layer is held still too, so the stretch of a heavy atom's bond to one of its light atoms can be several times too low. The layer serves as the surface. Its atoms stay near their places in the lowest arrangement found in which all touch the slab, and none of the slab's moves by over about 1.8 Å. Each energy is taken against that layer alone. Whatever the equation names is added to the whole layer. Whether such a layer would form, or last at a process's temperature, isn't tested here.", "the_layer_alone_in_rev-vdW-DF2": {"copies_by_their_bonds": {"Si to 2 Ni": 4, "Si to 3 Ni and 2 Si": 4, "Si to 2 Ni and 1 Si": 2, "Si to 3 Ni and 1 Si": 2, "Si to 1 Ni": 2}, "contacts_of_bonding_length_between_copies": {"Si–Si": 18}}, "known_errors": ["Against 9 binding energies of H, O and small molecules on Ru, Rh and Ir, derived from measurements, the mean absolute error was 0.33 eV (29% of the mean size) in rev-vdW-DF2, 0.49 (43%) in r²SCAN+rVV10, 0.33 (29%) in optB88-vdW and 0.29 (25%) in RPBE. In rev-vdW-DF2, all of them were too strong. RPBE's error is mostly that of NH₃ and two alkanes, which it binds too weakly or not at all. In rev-vdW-DF2, 7 differences between them of over 0.2 eV (0.61 on average) were 25% off, and 100% had the right sign. So rev-vdW-DF2 missed our pass mark (0.2 eV and 25%, with differences under 50% off and 85% right in sign). Trends between faces are barely tested. No measured case had a halogen, a precursor or a large ligand, or was on Mo or a compound.", "That check is of clean faces. Among spectators only two values were checked, water's binding among O on Ru and CO's barrier to burning among O on Rh (with 0.44 of a layer, against the measured 0.5), and the mean absolute error was 0.18 eV (20% of the mean size) in rev-vdW-DF2, 0.33 (37%) in r²SCAN+rVV10, 0.18 (21%) in optB88-vdW and 0.27 (30%) in RPBE. These are too few for a pass.", "A lower arrangement may exist. A fragment that is no step's reactant has seldom had such a start.", "Of 161 random states and tops on covered faces, a search twice as long from another seed found one lower by over 0.1 eV for 29 (18%), by 1.12 eV at most, and only a higher one for 25. It found one for 1 of the 2 that had none.", "In 14 random cases with no spin in the narrower cells, VASP's r²SCAN+rVV10 gave the saddles' heights over their two ends within 0.008 eV of this program's on average (1.0% of their mean size), and 0.04 eV at worst."], "search": "The learned potential PET-MAD relaxed 32 starts. Another learned potential relaxed the lowest again, with more starts. DFT relaxed 2 of the proposed structures.", "reaction": "0.5 H2(g) → H*", "its_energy_eV": {"covered": {"rev-vdW-DF2": -0.67, "r²SCAN+rVV10": -0.96, "optB88-vdW": -0.63, "RPBE": -0.63, "range": "0.33 eV, 46% of their mean size (0.33 eV without RPBE)", "signs": "agree"}, "clean": {"rev-vdW-DF2": -0.27, "r²SCAN+rVV10": -0.34, "optB88-vdW": -0.22, "RPBE": -0.18}}, "rise_from_the_clean_face_eV": {"rev-vdW-DF2": -0.4, "r²SCAN+rVV10": -0.62, "optB88-vdW": -0.42, "RPBE": -0.45, "range": "0.22 eV, 47% of their mean size (0.22 eV without RPBE)", "signs": "agree"}, "in_rev-vdW-DF2": {"bonded": "H to 1 Si", "bonded_on_the_clean_face": "H to 2 Ni", "bonds_to_the_slab_Å": {"H1–Si(l)": [1.5]}, "bader_charge_e": -0.63, "work_function_eV": {"the_layer_alone": 4.92, "with_it": 4.74}, "wavenumbers_cm-1": "526 590 2054", "structure_Å": "H1 0.00 0.00 2.82; Si(l) -0.66 0.26 1.49"}, "notes_on_the_results": {"doubts": ["H* moves an atom of the slab or the layer by 0.86 Å, so it doesn't simply lie on the face as that was cut."]}, "run_times": ["a search for a fragment's layers with the learned potential PET-MAD (97 atoms): 3,870 s on 16 vCPUs (AMD EPYC).", "anneals by molecular dynamics, and relaxations with a learned potential, and not DFT (86 atoms): 100 s on one shared H100.", "relaxations with a learned potential, and not DFT, 2 runs (86 to 87 atoms): 1 to 6 s each on one shared H100.", "rev-vdW-DF2 relaxation of a slab in our DFT code, 7 runs (86 to 87 atoms): 56 to 115 s each on 16 vCPUs (AMD EPYC, Intel Xeon).", "rev-vdW-DF2 single point on a slab in our DFT code, with a search for lower electronic states, 3 runs (86 to 87 atoms): 22 to 583 s each on 16 vCPUs (AMD EPYC, Intel Xeon).", "a search for a fragment's poses with the learned potential PET-MAD (87 atoms): 128 s on 16 vCPUs (Intel Xeon).", "r²SCAN+rVV10 single point on a slab in our DFT code, with a search for lower electronic states, 2 runs (86 to 87 atoms): 149 to 185 s each on 16 vCPUs (AMD EPYC).", "optB88-vdW single point on a slab in our DFT code, with a search for lower electronic states, 2 runs (86 to 87 atoms): 45 to 128 s each on 16 vCPUs (AMD EPYC, Intel Xeon).", "RPBE single point on a slab in our DFT code, with a search for lower electronic states, 2 runs (86 to 87 atoms): 43 to 48 s each on 16 vCPUs (AMD EPYC).", "rev-vdW-DF2 force constants of an adsorbate by finite differences in our DFT code (87 atoms): 96 s on 16 vCPUs (Intel Xeon)."]}